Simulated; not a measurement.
{"formula": "BaLa2O4", "space_group": "Pnma", "property": "band gap under pressure", "method": {"name": "r²SCAN, from cells of slightly less and more volume with the shape and atoms relaxed, at 0 K", "program": "dft", "known_error": "In our tests of r²SCAN on nine mostly stiff crystals without moments, the gap's dE/d ln V was on average 1.0 eV from the measured one and its dE/dP 7 meV per GPa, though a soft crystal's error per GPa can be many times that."}, "notes": ["The remaining notes are on the crystal's structure and ground state.", "The gap in r²SCAN is typically 20 to 30% too narrow, by our tests."], "caution": "The crystal's structure or ground state is in some doubt; see the notes after the results.", "values": {"gap_slope_with_pressure_meV_per_GPa": -22.8, "gap_slope_with_log_volume_eV": 1.87, "least_direct_gap_slope_with_log_volume_eV": 1.36, "hydrostatic_bulk_modulus_GPa": 82.0}, "structure": {"cell": {"a": 10.715, "b": 3.703, "c": 12.652}, "sites": [["Ba", "4c", 0.2508, 0.25, 0.1456], ["La", "4c", 0.0733, 0.25, 0.8851], ["La", "4c", 0.0844, 0.25, 0.3886], ["O", "4c", 0.0685, 0.25, 0.5777], ["O", "4c", 0.2853, 0.25, 0.8219], ["O", "4c", 0.3726, 0.25, 0.5163], ["O", "4c", 0.4913, 0.25, 0.2837]], "relaxed_in": "r²SCAN", "starting_structure": "a calculated one from the Materials Project"}, "ground_state": {"method": "r²SCAN", "program": "dft", "energy_above_hull_meV_per_atom": 0, "band_gap_eV": 3.59, "magnetic_order": "none"}, "notes_on_the_results": {"notes": ["With 2% less and more volume (steps of 0.02 in ln V), and the shape and atoms relaxed, the pressure changes by +1.62 and −1.66 GPa, which is a bulk modulus of 82.0 GPa. Each 1% of volume changes a by 0.58%, b by 0.07% and c by 0.34%.", "The r²SCAN gap changes by −40 meV when squeezed and by +35 meV when stretched, so dE/d ln V is 1.87 eV and dE/dP is −22.8 meV per GPa.", "The least direct gap changes by −30 meV when squeezed and by +25 meV when stretched, so its dE/d ln V is 1.36 eV and its dE/dP is −16.6 meV per GPa.", "The remaining notes are on the crystal's structure and ground state.", "Learned potentials relaxed some other structures of this formula and put them higher, and DFT didn't calculate them, so one may still be lower."]}, "run_times": {"this_property": ["r²SCAN relaxation in a fixed cell, 8 runs (28 atoms, 84 k-points): from 41 s (3 steps) to 2.2 min (4 steps) on 16 vCPUs (AMD EPYC), summing to 8.7 min.", "r²SCAN single point with band energies, 3 runs (28 atoms, 20 k-points, bands at 25 k-points): 10 to 48 s each on 16 vCPUs, summing to 76 s.", "Together these used 2.7 vCPU-hours."]}}